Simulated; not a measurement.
{"formula": "Ba2Ru3O9", "space_group": "I23", "property": "surface energy and work function", "of": {"face": "(1 0 0)", "termination": "half a plane of Ba, with half a plane of O at 0.17 Å, half a plane of O at 0.99 Å, half a plane of Ba at 1.16 Å and RuO3 at 1.53 Å beneath it as cut"}, "method": {"name": "r²SCAN on a slab", "program": "dft", "known_error": "In our r²SCAN tests on four faces of Fe and Ni, work functions were 0.25 to 1.0 eV too low, and Fe's mean surface energy matched measurement; other magnets' are untested."}, "notes": ["The slab was started in the crystal's magnetic order, and no other was tried at the face.", "The surface stress is rough: in our test on one face of a metal, it went from 0.8 to 1.9 N/m with the mesh and the thickness.", "The moments are sizes, for each element's outermost atoms, however deep those lie. Each is within a sphere whose radius is about 0.4 of its atom's shortest bond, so a change in that bond at the face changes the value by that alone.", "The cut isn't flat, but goes round some atoms.", "The cut breaks 15.8 Ba–O (2.64 to 2.94 Å) and 4.5 Ru–O (1.95 Å) bonds per nm², for the two new faces together.", "The slab is bare and stoichiometric. A learned potential (PET-OMat) chose its cut and starting positions, from which r²SCAN relaxed it. A reconstruction may have been missed, and no other thickness was tried.", "The remaining notes are on the crystal's structure and ground state.", "Without a U, r²SCAN can turn an insulating oxide or halide with moments into a metal.", "r²SCAN can give a metal moments that are too large, or that the real one lacks, and can choose the wrong order."], "caution": "The crystal's structure or ground state is in some doubt; see the notes after the results.", "structure": {"cell": {"a": 9.404}, "sites": [["Ba", "8c", 0.1881, 0.1881, 0.1881], ["Ru", "12e", 0.3495, 0.5, 0], ["O", "12d", 0.3515, 0, 0], ["O", "24f", 0.0156, 0.3507, 0.7066]], "relaxed_in": "r²SCAN", "starting_structure": "a guess, made by putting other elements into another crystal's structure, and relaxing or resizing it with learned potentials", "slab": {"atoms": 112, "thickness_A": 18.8, "surface_cell": {"a": 9.4, "b": 9.4, "gamma": 90.0}}}, "values": {"surface_energy_J_per_m2": 0.96, "work_function_eV": 3.02, "tensile_surface_stress_averaged_over_directions_N_per_m": 0.7, "outer_atoms_move_out_from_slab_middle_A": {"Ba": -0.23}, "moment_within_spheres_of_topmost_atoms_μB": {"Ru": 1.31}, "their_moment_within_spheres_in_the_crystal_μB": {"Ru": 1.29}}, "ground_state": {"method": "r²SCAN", "program": "dft", "energy_above_hull_meV_per_atom": 0, "magnetic_order": "antiferromagnetic"}, "notes_on_the_results": {"notes": ["The remaining notes are on the crystal's structure and ground state.", "The ground state leaves out spin–orbit coupling, which is strong on Ru, and can change or remove the moments, and with them the order and any gap."]}, "run_times": {"this_property": ["The learned potential PET-OMat, first guess at the structure, which DFT may not use (56 atoms): 9 s on 4 vCPUs (AMD EPYC).", "The learned potential PET-OMat, screening and relaxations of candidate slabs, 6 runs: from 7 s (at most 96 atoms) to 3.6 min (at most 160 atoms, 3 faces) on 16 vCPUs, summing to 7.9 min.", "r²SCAN relaxation in a fixed cell, 4 runs (112 atoms, spin-polarised, cell with vacuum): from 7.1 min (9 k-points, 11 steps) to 22 min (12 k-points, 12 steps) on 16 vCPUs (AMD EPYC), summing to 58 min.", "r²SCAN single point, 7 runs (spin-polarised): from 4.7 min (112 atoms, 25 k-points, cell with vacuum) to 24 min (112 atoms, 30 k-points, cell with vacuum) on 16 vCPUs (AMD EPYC), summing to 78 min.", "Together these used 39 vCPU-hours.", "These runs were for 4 cuts of its faces together."]}}